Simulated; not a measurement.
{"formula": "CaSc2Zn9", "space_group": "R-3m", "property": "Bader charges", "method": {"name": "r²SCAN, with Bader's analysis of the density", "program": "our DFT code", "known_error": "In our tests on over 100 crystals, our DFT code's and VASP's mean charges of an element differed by 0.01 e in the median, and by about 0.3 e at most, in perchlorates, where our DFT code's match a calculation with all the electrons."}, "notes": ["Sites are numbered by element in the order of the structure's list, and are given only where an element's atoms differ by 0.05 e or more.", "A Bader charge is not an oxidation state: in a salt it's usually smaller, and in an alloy it also counts how the atoms share the space.", "Our own script averages the atoms' charges, and gives any maximum of the density on a bond between two like atoms of a non-metal or metalloid to those atoms.", "Electrons between the atoms, as in an electride, count as an atom's unless the density has a maximum there."], "values": {"mean_charges_e": {"Ca": 1.36, "Sc": 1.47, "Zn": -0.48}, "charges_of_unlike_sites_e": {"Zn1": -0.55, "Zn2": -0.27, "Zn3": -0.54}, "mean_basin_volumes_Å3": {"Ca": 13.9, "Sc": 12.6, "Zn": 18.0}}, "structure": {"cell": {"a": 5.276, "c": 24.994}, "sites": [["Ca", "3a", 0, 0, 0], ["Sc", "6c", 0, 0, 0.1455], ["Zn", "3b", 0, 0, 0.5], ["Zn", "6c", 0, 0, 0.3351], ["Zn", "18h", 0.1629, 0.8371, 0.2484]], "relaxed_in": "r²SCAN", "starting_structure": "a calculated one from the Alexandria database"}, "ground_state": {"method": "r²SCAN", "program": "our DFT code", "energy_above_hull_meV_per_atom": 0, "magnetic_order": "none"}, "run_times": {"this_property": ["Our DFT code, r²SCAN single point with Bader charges (12 atoms, 512 k-points): 34 s on 4 vCPUs (AMD EPYC)."]}}